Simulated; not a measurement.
{"formula": "Ni9O10", "space_group": "P-1", "property": "magnetic ground state among collinear orders", "method": {"name": "r²SCAN+U (U = 2.4 eV on Ni)", "program": "dft", "known_error": "On oxides and halides with a U in our tests, it told rightly whether a magnet has a net moment or is an antiferromagnet in 158 of 184, missed measured ordered moments by 0.3 μB on average, and gave an order to 10 of 11 that really have none. Its competing phases and elements may have used one too. Put on one zero, their energies agreed within 0.13 meV per atom in nine of ten, but about one magnetic run in fifty ended in another state."}, "notes": ["The moments are spins alone, and a site's is that within a sphere whose radius is about 0.4 of its atom's shortest bond.", "A label such as Ni1 counts that element's sites, in the structure's order.", "In our tests on oxides of divalent Mn or Ni, the gap in r²SCAN with a U was mostly too narrow, by up to 1.8 eV."], "caution": "Some of these results are doubtful; see the notes after them.", "structure": {"cell": {"a": 5.072, "b": 5.848, "c": 6.625, "alpha": 102.81, "beta": 98.16, "gamma": 106.9}, "sites": [["Ni", "1a", 0, 0, 0], ["Ni", "2i", 0.1989, 0.8934, 0.392], ["Ni", "2i", 0.2031, 0.4035, 0.3935], ["Ni", "2i", 0.39, 0.7949, 0.7991], ["Ni", "2i", 0.4024, 0.3036, 0.8047], ["O", "2i", 0.1105, 0.9421, 0.7017], ["O", "2i", 0.1192, 0.4616, 0.6889], ["O", "2i", 0.3277, 0.8868, 0.1137], ["O", "2i", 0.3316, 0.3349, 0.1085], ["O", "2i", 0.4974, 0.2462, 0.5053]], "relaxed_in": "r²SCAN+U (U = 2.4 eV on Ni)", "starting_structure": "a calculated one from the Materials Project"}, "values": {"magnetic_order": "antiferromagnetic", "kind_of_order_is_decided_in_this_method": true, "net_moment_μB_per_formula_unit": 0.0, "site_moments_μB": {"Ni1": [1.66, -1.66], "Ni2": [1.65, -1.65], "Ni3": [1.65, -1.65], "Ni4": [1.01, -1.01], "Ni5": [1.64, -1.64], "O1": [0.04, -0.04], "O3": [0.06, -0.06], "O4": [0.07, -0.07], "O5": [0.03, -0.03]}, "list_of_orders": [{"order": "spins opposed in none of the Ni3–Ni4 pairs at 2.86 Å, all of the Ni2–Ni3 pairs at 2.89 Å, all of the Ni2–Ni4 pairs at 4.05 Å, all of the Ni3–Ni5 pairs at 4.09 Å and all of the Ni2–Ni4 pairs at 4.11 Å", "energy_meV_per_magnetic_atom": -46}, {"order": "the ground state's order (spins opposed in all of the Ni3–Ni4 pairs at 2.86 Å, none of the Ni2–Ni3 pairs at 2.89 Å, all of the Ni2–Ni4 pairs at 4.05 Å, all of the Ni3–Ni5 pairs at 4.09 Å and all of the Ni2–Ni4 pairs at 4.11 Å)", "energy_meV_per_magnetic_atom": -45}, {"order": "spins opposed in half of the Ni3–Ni4 pairs at 2.86 Å, half of the Ni2–Ni3 pairs at 2.89 Å, none of the Ni2–Ni4 pairs at 4.05 Å, all of the Ni3–Ni5 pairs at 4.09 Å and all of the Ni2–Ni4 pairs at 4.11 Å", "energy_meV_per_magnetic_atom": -44}, {"order": "parallel spins", "energy_meV_per_magnetic_atom": 0}]}, "ground_state": {"method": "r²SCAN+U", "program": "dft", "energy_above_hull_meV_per_atom": 42}, "notes_on_the_results": {"notes": ["By their coarse meshes of k-points, the list's energies can be several meV off.", "Spins are opposed in all of the Ni3–Ni4 pairs at 2.87 Å and in none of the Ni2–Ni3 pairs at 2.87 Å. The spins form alternating (001) layers, 1.4 Å apart. The pairs that O bridges at over 140° are Ni–O–Ni at 4.05 to 4.25 Å (167 to 178°), all opposed.", "This is the lowest state found from 59 collinear starts. The list's distances and energies, per Ni, are from rougher runs with fewer k-points, on the structure relaxed from parallel spins. With the two compared states relaxed and with the full k-points, this state lies 69 meV per Ni below parallel spins. The order that is lowest in the list ends 0.3 meV per Ni above this one. The list leaves out further states, from −40 up. In the list, the states at −46, −44 and 0 are metals.", "The electrons with a U may settle in several states, and this is the lowest that a search found in this cell."]}}